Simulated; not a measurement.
{"formula": "Y2TeO6", "space_group": "P321", "property": "relaxed structure and formation energy", "method": {"name": "r²SCAN", "program": "dft", "known_error": "On oxides and halides in our tests, it missed measured formation enthalpies by 0.07 eV per atom and volumes by 1% on average. Its competing phases and elements may have used any of our builds. Put on one zero, their energies agreed within 0.13 meV per atom in nine of ten, but about one magnetic run in fifty ended in another state."}, "notes": ["A learned potential took the relaxation's first steps, and DFT finished it. No distortion of lower symmetry was looked for, except any that an order of spins or orbitals brings, so the crystal may be unstable against one.", "The values with spin–orbit coupling rest on a further run, with no atom moved. All the others leave it out.", "The hull is built from a list of measured and predicted phases of these elements, in the same method. Most of those were relaxed by a learned potential and then loosely by DFT, which in a few left the potential's cell as it was.", "In our tests the cohesive energies of 22 transition metals missed by 0.4 eV per atom on average, and a compound carries its elements' errors in proportion.", "A label such as Y1 counts that element's sites, in the structure's order.", "The formation energy is relative to hcp Y (ferromagnetic in r²SCAN, unlike the real metal; the moments lower that metal by about 40 meV per Y atom), trigonal Te and O₂ molecules.", "The relaxed crystal is itself among the listed phases, one from the Materials Project.", "The gap in r²SCAN is typically 20 to 30% too narrow, by our tests."], "values": {"formation_energy_eV_per_atom": -2.778, "energy_above_hull_meV_per_atom": 12, "cohesive_energy_eV_per_atom": 5.84, "band_gap_eV": 4.06, "gap_is_direct": false, "least_direct_gap_eV": 4.19, "density_g_per_cm3": 5.42, "volume_Å3_per_atom": 13.67, "magnetic_order": "none", "formation_energy_with_spin_orbit_eV_per_atom": -2.77, "band_gap_with_spin_orbit_eV": 4.07, "least_direct_gap_with_spin_orbit_eV": 4.19, "dimensions_of_bonding": 3, "is_polar": false, "nearest_neighbours_Å": {"Te–O": 1.92, "Y–O": 2.2}, "neighbours": {"Y1": "6 O (2 at 2.23, 2 at 2.32 and 2 at 2.36 Å) [YO₆ octahedron, angles 64 to 111°]", "Y2": "6 O (2 at 2.20, 2 at 2.26 and 2 at 2.34 Å) [YO₆ octahedron, angles 70 to 108°]", "Te1 and Te2": "6 O at 1.92 to 1.93 Å [TeO₆ octahedron, angles 81 to 99°]", "O1, O2 and O3": "1 Te at 1.92 to 1.93 Å and 2 Y at 2.20 to 2.36 Å"}, "lowest_mixture_of_other_formulas": [{"formula": "Y6TeO12", "space_group": "R-3", "share_of_atoms": 0.704, "formation_energy_eV_per_atom": -3.401, "structure_is_from": "the Materials Project"}, {"formula": "TeO3", "space_group": "R-3c", "share_of_atoms": 0.296, "formation_energy_eV_per_atom": -0.932, "structure_is_from": "the Materials Project"}], "energy_above_that_mixture_meV_per_atom": -108}, "measured": ["Measured on Y2TeO6 (P212121): volume 13.08 Å³/atom (293 K, diffraction)."], "structure": {"cell": {"a": 9.063, "c": 5.189}, "sites": [["Y", "3e", 0.3822, 0, 0], ["Y", "3f", 0.719, 0, 0.5], ["Te", "1a", 0, 0, 0], ["Te", "2d", "1/3", "2/3", 0.5034], ["O", "6g", 0.0767, 0.1991, 0.2109], ["O", "6g", 0.1336, 0.5892, 0.2909], ["O", "6g", 0.2269, 0.4651, 0.7172]], "relaxed_in": "r²SCAN", "before_relaxation": {"source": "a calculated one from the Alexandria database", "space_group": "P321", "cell": {"a": 9.171, "c": 5.233}, "sites": [["Y", "3e", 0.381, 0, 0], ["Y", "3f", 0.718, 0, 0.5], ["Te", "1a", 0, 0, 0], ["Te", "2d", "1/3", "2/3", 0.5012], ["O", "6g", 0.0776, 0.1999, 0.211], ["O", "6g", 0.1331, 0.589, 0.2883], ["O", "6g", 0.2265, 0.4646, 0.7156]]}}, "notes_on_the_results": {"notes": ["Through its 6 O, Y1 shares an edge with 1 Te, and corners with 6 Y (Y–O–Y 122 to 125°) and 4 Te. Through its 6 O, Y2 shares edges with 2 Te, and corners with 6 Y (Y–O–Y 122 to 125°) and 2 Te. Through its 6 O, each Te shares edges with 3 Y, and corners with 6 Y.", "The crystal lies 12 meV per atom above another structure of this formula, a measured one (COD 2213598) in space group P2_12_12_1. That structure has a formation energy of −2.789 eV per atom and 13.2 Å³ per atom, and is listed with 36 atoms in its primitive cell. On its own mesh of k-points, that structure's gap is 4.1 eV in r²SCAN.", "No moments survive from a start with parallel spins.", "The band gap is indirect, from M to Γ. The least direct gap lies at Γ."]}, "run_times": {"relaxation_and_ground_state": ["The learned potential PET-MAD, first guess at the structure, which DFT may not use (27 atoms): 14 s on 4 vCPUs (AMD EPYC).", "r²SCAN single point, 3 runs (27 atoms): from 21 s (36 k-points) to 37 s (36 k-points, spin-polarised) on 4 vCPUs (AMD EPYC), summing to 94 s.", "r²SCAN relaxation (27 atoms, 36 k-points, 6 steps): 13 s on 16 vCPUs (Intel Xeon).", "r²SCAN single point with band energies (27 atoms, 36 k-points, bands at 39 k-points): 16 s on 16 vCPUs (AMD EPYC).", "r²SCAN single point with band energies (27 atoms, 36 k-points, bands at 8 k-points): 25 s on 4 vCPUs (AMD EPYC).", "r²SCAN+SOC single point with band energies (27 atoms, 36 k-points, bands at 9 k-points): 19 s on 16 vCPUs (AMD EPYC).", "Together these used 22 vCPU-minutes."]}}